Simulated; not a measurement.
{"formula": "Zr2Ta3Ga4", "space_group": "P2_1/c", "property": "relaxed structure and formation energy", "method": {"name": "r²SCAN", "program": "dft", "known_error": "On alloys and other crystals with few anions or none in our tests, it missed measured formation enthalpies by 0.05 eV per atom and volumes by 1.5% on average. Its competing phases and elements may have used any of our builds. Put on one zero, their energies agreed within 0.13 meV per atom in nine of ten, but about one magnetic run in fifty ended in another state."}, "notes": ["A learned potential took the relaxation's first steps, and DFT finished it. No distortion of lower symmetry was looked for, except any that an order of spins or orbitals brings, so the crystal may be unstable against one.", "The values with spin–orbit coupling rest on a further run, with no atom moved. All the others leave it out.", "The hull is built from a list of measured and predicted phases of these elements, in the same method. Most of those were relaxed by a learned potential and then loosely by DFT, which in a few left the potential's cell as it was.", "In our tests the cohesive energies of 22 transition metals missed by 0.4 eV per atom on average, and a compound carries its elements' errors in proportion.", "The states at the Fermi level are averaged over about 0.1 eV.", "A label such as Ta1 counts that element's sites, in the structure's order.", "The formation energy is relative to ω-Zr (lower in r²SCAN than its usual form), bcc Ta and α-Ga.", "Our list of phases has no other structure of this formula, so none was compared."], "structure": {"cell": {"a": 7.034, "b": 7.018, "c": 6.838, "beta": 109.83}, "sites": [["Zr", "4e", 0.3119, 0.1658, 0.4353], ["Ta", "2a", 0, 0, 0], ["Ta", "4e", 0.2451, 0.6867, 0.2552], ["Ga", "4e", 0.0197, 0.1274, 0.6339], ["Ga", "4e", 0.425, 0.5316, 0.6446]], "relaxed_in": "r²SCAN", "before_relaxation": {"source": "a guess, made by putting other elements into another crystal's structure, and relaxing or resizing it with learned potentials", "space_group": "P2_1/c", "cell": {"a": 7.026, "b": 7.003, "c": 6.852, "beta": 109.72}, "sites": [["Zr", "4e", 0.3111, 0.167, 0.4376], ["Ta", "2a", 0, 0, 0], ["Ta", "4e", 0.2458, 0.6828, 0.2562], ["Ga", "4e", 0.0152, 0.1276, 0.6328], ["Ga", "4e", 0.4241, 0.5337, 0.6455]]}}, "values": {"formation_energy_eV_per_atom": -0.532, "energy_above_hull_meV_per_atom": 0, "cohesive_energy_eV_per_atom": 5.71, "band_gap_eV": 0.0, "states_at_fermi_level_per_eV_per_atom": 0.49, "unenhanced_sommerfeld_coefficient_mJ_per_K2_per_mol_of_atoms": 1.16, "density_g_per_cm3": 10.5, "volume_Å3_per_atom": 17.64, "magnetic_order": "none", "formation_energy_with_spin_orbit_eV_per_atom": -0.535, "band_gap_with_spin_orbit_eV": 0.0, "states_at_fermi_level_with_spin_orbit_per_eV_per_atom": 0.5, "dimensions_of_bonding": 3, "is_polar": false, "nearest_neighbours_Å": {"Ga–Ga": 2.51, "Ta–Ga": 2.59, "Zr–Ga": 2.75}, "neighbours": {"Zr": "7 Ga at 2.75 to 3.03 Å, 5 Ta at 3.26 to 3.56 Å and 3 Zr (1 at 3.41 and 2 at 3.62 Å)", "Ta1": "6 Ga (2 at 2.71, 2 at 2.76 and 2 at 2.82 Å), 4 Ta (2 at 2.97 and 2 at 3.07 Å) and 4 Zr (2 at 3.26 and 2 at 3.34 Å)", "Ta2": "6 Ga at 2.59 to 2.76 Å, 4 Ta (1 at 2.97, 1 at 3.07 and 2 at 3.53 Å) and 3 Zr (1 at 3.28, 1 at 3.44 and 1 at 3.56 Å)", "Ga1": "1 Ga at 2.51 Å, 5 Ta at 2.59 to 2.76 Å and 3 Zr (1 at 2.78, 1 at 2.83 and 1 at 3.03 Å)", "Ga2": "1 Ga at 2.58 Å, 4 Ta at 2.59 to 2.82 Å and 4 Zr (1 at 2.75, 1 at 2.92 and 2 at 2.99 Å)"}, "lowest_mixture_of_other_formulas": [{"formula": "Ta3Ga2", "space_group": "P4/mbm", "share_of_atoms": 0.556, "formation_energy_eV_per_atom": -0.364, "structure_is_from": "the Materials Project"}, {"formula": "ZrGa", "space_group": "I4_1/amd", "share_of_atoms": 0.444, "formation_energy_eV_per_atom": -0.724, "structure_is_from": "the Materials Project"}], "energy_above_that_mixture_meV_per_atom": -8}, "notes_on_the_results": {"notes": ["The relaxed crystal is itself among the listed phases, one built by analogy with a form of Zr₂Nb₃Ga₄.", "No lower state came from starting with parallel or opposed spins."]}, "run_times": {"relaxation_and_ground_state": ["The learned potential PET-MAD, first guess at the structure, which DFT may not use (18 atoms): 10 s on 4 vCPUs (Intel Xeon).", "r²SCAN single point, 2 runs (18 atoms): 19 s (36 k-points, spin-polarised) and 20 s (96 k-points, light settings) on 4 vCPUs (AMD EPYC).", "r²SCAN single point, 11 runs: from 9 s (18 atoms, 120 k-points, light settings) to 31 s (36 atoms, 60 k-points, spin-polarised, light settings) on 16 vCPUs (AMD EPYC), summing to 3.4 min.", "r²SCAN relaxation (18 atoms, 128 k-points, 5 steps): 22 s on 16 vCPUs (AMD EPYC).", "r²SCAN single point with band energies (18 atoms, 150 k-points, bands at 234 k-points): 29 s on 16 vCPUs (AMD EPYC).", "r²SCAN single point with density of states (18 atoms, 72 k-points, 576-point k-mesh for the density of states): 16 s on 16 vCPUs (AMD EPYC).", "r²SCAN+SOC single point with density of states (18 atoms, 72 k-points, 576-point k-mesh for the density of states): 77 s on 16 vCPUs (AMD EPYC).", "Together these used 97 vCPU-minutes."]}}